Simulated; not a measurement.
{"material": "NbB₂ on Ge(111)", "family": "metallic compounds on silicon and germanium", "design": {"semiconductor": "Ge", "face": "(111)", "contact": "NbB2"}, "name": "NbB₂ on Ge(111)", "semiconductor": "Ge", "semiconductor_face": "(111)", "contact": "NbB2", "contact_structure": "AlB₂ type", "contact_space_group": "P6/mmm", "spin": "none, so any magnetic order is left out", "terminating_element": null, "segregated_element": null, "method": "Periodic cells of alternating semiconductor and contact, each with two interfaces and its own orientation of the contact, which takes the strain. The learned potential PET-MAD chose each cell's endings and arrangement. Our DFT code then relaxed all but the semiconductor's middle in r²SCAN (PAW, 480 eV). A barrier joins r²SCAN's Fermi level to the bulk's HSE06 band edges through the electrostatic potential in that middle, with spin–orbit coupling in the valence edge. It and the interface energy are means of the cell's two interfaces. The interface energy is against the bulk semiconductor and the strained contact, whose strain energy is the learned potential's, at the chemical potentials given, which are in the middle of any range that is left free, and against the pure element for any added atoms. That with no reservoir has each cell at the potentials that favour it least, of those that the two crystals allow. A relaxation has settled once its forces are under 0.12 eV/Å and the next step promises under 0.03 eV, or once they are under 0.35 eV/Å and two steps have gained under 0.03 eV.", "check_against_measurements": {"summary": "This method failed its comparison with measurements on such contacts. Against published barriers of 12 compound contacts on Si and Ge, half of them sputtered nitrides and most with one reading, it was 0.30 eV off (root mean square). The difference between two contacts was 0.36 eV off, which is worse than the 0.26 eV of predicting none, and had the right sign in only 7 of 18 pairs that differ by 0.2 eV or more. Three of the nitrides, including the worst miss, had an amorphous layer at the interface, which the calculation lacks, but it fails without them too. SiGe and interface energies are unchecked. So these values are this method's, and aren't known to be a real contact's.", "properties": {}}, "known_limit": "In the comparison with measurements, six of the seven contacts on Ge whose electron barriers were calculated under 0.35 eV measure 0.49 to 0.60 eV. So a low calculated electron barrier on Ge, or a high one for holes, is probably not a real contact's.", "notes": ["every interface is clean and at 0 K; the search lets the outer 3 to 4 Å of each crystal mix, which for a reactive metal can take up most or all of the contact, as that may be only 11 Å thick", "the search is short and can miss the lowest arrangement, and the barriers have no image lowering or band bending", "the k-mesh is shifted to leave out the zone's centre, so states at a band's very edge aren't sampled; a negative barrier means that the Fermi level lies in the band, and its size is rough", "VASP supplied the band edges' small steps from the k-mesh to the true extrema, and the spin–orbit shift"], "caution": "Some of these results are doubtful; see the notes after them.", "electron_barrier_eV": 0.7, "hole_barrier_eV": -0.04, "hse06_band_gap_eV": 0.65, "interface_energy_J_per_m2": 1.33, "interface_energy_with_no_reservoir_J_per_m2": 2.37, "values_are": "means over the cells", "cells_without_a_result": 0, "barrier_standard_error_eV": 0.08, "barrier_standard_error_is": "from the 0.14 eV by which such a contact's cells usually scatter", "chemical_potentials_against_the_elements_eV": {"Ge": 0.0, "Nb": -1.13, "B": -0.57}, "cells": [{"contact_face": "(10-10)", "contact_strains_percent": [4.6, -3.0], "area_angstrom2": 41.8, "formula": "B40Ge44Nb24", "electron_barrier_eV": 0.76, "hole_barrier_eV": -0.11, "interface_energy_J_per_m2": 1.4, "k_mesh": [4, 4, 1], "largest_force_eV_per_angstrom": 0.106, "relaxation_settled": true, "thickest_mixed_layer_angstrom": 0.0, "contact_atoms": 64, "contact_atoms_over_3.6_angstrom_from_the_semiconductors": 46, "structure_from_the_learned_potential": {"lattice_angstrom": [[0.0, 6.951, 0.0], [-6.02, -3.476, 0.0], [-0.846, 1.208, 38.624]], "species": ["Nb", "Nb", "Nb", "Nb", "B", "B", "B", "B", "B", "B", "B", "B", "Nb", "Nb", "Nb", "Nb", "Ge", "Ge", "Ge", "Ge", "Ge", "Ge", "Ge", "Ge", "Ge", "Ge", "Ge", "Ge", "Ge", "Ge", "Ge", "Ge", "Ge", "Ge", "Ge", "Ge", "Ge", "Ge", "Ge", "Ge", "Ge", "Ge", "Ge", "Ge", "Ge", "Ge", "Ge", "Ge", "Ge", "Ge", "Ge", "Ge", "Ge", "Ge", "Ge", "Ge", "Ge", "Ge", "Ge", "Ge", "Nb", "Nb", "Nb", "Nb", "B", "B", "B", "B", "B", "B", "B", "B", "Nb", "Nb", "Nb", "Nb", "B", "B", "B", "B", "B", "B", "B", "B", "Nb", "Nb", "Nb", "Nb", "B", "B", "B", "B", "B", "B", "B", "B", "Nb", "Nb", "Nb", "Nb", "B", "B", "B", "B", "B", "B", "B", "B"], "cartesian_positions_angstrom": [[-0.712, 4.854, -15.327], [-3.726, 3.114, -15.327], [-2.219, 0.513, -15.326], [-5.233, -1.227, -15.327], [-2.974, -1.664, -14.411], [0.035, 0.073, -14.396], [-4.481, 0.945, -14.393], [-1.468, 2.677, -14.391], [-3.727, -0.359, -13.533], [-2.219, 3.982, -13.533], [-5.231, 2.249, -13.504], [-0.714, 1.376, -13.498], [-4.451, -2.518, -12.726], [-1.493, -0.81, -12.718], [0.04, 3.557, -12.697], [-2.974, 1.809, -12.696], [-3.739, -0.344, -11.105], [-0.656, 1.292, -11.104], [-2.203, 3.947, -11.101], [-5.274, 2.338, -11.099], [-5.956, -3.438, -8.746], [-3.968, -0.009, -8.615], [-1.997, 3.533, -8.615], [-1.965, 1.178, -7.818], [-5.987, 1.194, -7.81], [-3.994, -2.3, -7.766], [-2.007, 1.158, -5.325], [-4.013, -2.317, -5.325], [0.0, 4.634, -5.325], [0.0, 2.317, -4.506], [-2.007, 5.793, -4.506], [-4.013, 2.317, -4.506], [0.0, 2.317, -2.048], [-2.007, -1.158, -2.048], [-4.013, 2.317, -2.048], [-4.013, 0.0, -1.229], [0.0, 6.951, -1.229], [-2.007, 3.476, -1.229], [-4.013, 0.0, 1.229], [0.0, 0.0, 1.229], [-2.007, 3.476, 1.229], [-2.007, 1.158, 2.048], [-4.013, 4.634, 2.048], [0.0, 4.634, 2.048], [-2.007, 1.158, 4.506], [-4.013, -2.317, 4.506], [0.0, 4.634, 4.506], [0.0, 2.317, 5.325], [-2.007, 5.793, 5.325], [-4.013, 2.317, 5.325], [-2.026, -1.162, 7.768], [-4.056, 2.311, 7.814], [-0.031, 2.293, 7.814], [-2.053, 3.498, 8.615], [-4.024, -0.04, 8.618], [-0.063, -0.029, 8.751], [-5.384, 2.226, 11.104], [-0.769, 1.183, 11.107], [-3.827, -0.435, 11.103], [-2.293, 3.859, 11.103], [-3.071, 1.717, 12.699], [-0.056, 3.45, 12.699], [-4.547, -2.616, 12.721], [-1.588, -0.907, 12.731], [-5.328, 2.15, 13.504], [-0.811, 1.278, 13.504], [-3.822, -0.456, 13.537], [-2.315, 3.885, 13.537], [-4.576, 0.848, 14.395], [-1.562, 2.58, 14.395], [-0.058, -0.023, 14.399], [-3.07, -1.762, 14.414], [-3.82, 3.017, 15.328], [-5.327, -1.325, 15.328], [-0.806, 4.756, 15.329], [-2.313, 0.416, 15.33], [-4.573, 0.847, 16.208], [-1.563, 2.584, 16.208], [-0.058, -0.022, 16.206], [-3.068, -1.76, 16.216], [-5.326, 2.15, 17.098], [-2.315, 3.886, 17.098], [-0.81, 1.28, 17.098], [-3.821, -0.456, 17.098], [-1.561, -0.889, 17.981], [-4.571, -2.627, 17.981], [-3.066, 1.718, 17.981], [-0.056, 3.456, 17.98], [-5.325, 2.15, 18.87], [-2.315, 3.887, 18.871], [-0.81, 1.281, 18.87], [-3.82, -0.456, 18.871], [-0.058, -0.022, 19.757], [-3.067, -1.761, 19.756], [-1.562, 2.584, 19.757], [-4.573, 0.847, 19.756], [-2.313, 0.415, 20.642], [-5.323, -1.323, 20.642], [-3.818, 3.021, 20.643], [-0.808, 4.759, 20.643], [-0.058, -0.021, 21.53], [-3.066, -1.761, 21.53], [-1.562, 2.584, 21.53], [-4.573, 0.848, 21.53], [-0.81, 1.281, 22.421], [-3.82, -0.457, 22.411], [-2.315, 3.888, 22.42], [-5.325, 2.15, 22.419]]}, "structure_relaxed_in_r2scan": {"lattice_angstrom": [[0.0, 6.951, 0.0], [-6.02, -3.476, 0.0], [-0.857, 1.191, 38.667]], "species": ["Nb", "Nb", "Nb", "Nb", "B", "B", "B", "B", "B", "B", "B", "B", "Nb", "Nb", "Nb", "Nb", "Ge", "Ge", "Ge", "Ge", "Ge", "Ge", "Ge", "Ge", "Ge", "Ge", "Ge", "Ge", "Ge", "Ge", "Ge", "Ge", "Ge", "Ge", "Ge", "Ge", "Ge", "Ge", "Ge", "Ge", "Ge", "Ge", "Ge", "Ge", "Ge", "Ge", "Ge", "Ge", "Ge", "Ge", "Ge", "Ge", "Ge", "Ge", "Ge", "Ge", "Ge", "Ge", "Ge", "Ge", "Nb", "Nb", "Nb", "Nb", "B", "B", "B", "B", "B", "B", "B", "B", "Nb", "Nb", "Nb", "Nb", "B", "B", "B", "B", "B", "B", "B", "B", "Nb", "Nb", "Nb", "Nb", "B", "B", "B", "B", "B", "B", "B", "B", "Nb", "Nb", "Nb", "Nb", "B", "B", "B", "B", "B", "B", "B", "B"], "cartesian_positions_angstrom": [[-0.703, 4.871, -15.354], [-3.73, 3.122, -15.365], [-2.21, 0.531, -15.367], [-5.232, -1.216, -15.351], [-2.967, -1.649, -14.442], [0.041, 0.089, -14.401], [-4.48, 0.961, -14.421], [-1.455, 2.693, -14.415], [-3.721, -0.342, -13.571], [-2.212, 3.996, -13.569], [-5.224, 2.264, -13.535], [-0.712, 1.392, -13.526], [-4.426, -2.505, -12.745], [-1.506, -0.794, -12.736], [0.046, 3.574, -12.721], [-2.971, 1.824, -12.754], [-3.761, -0.293, -11.08], [-0.664, 1.305, -11.111], [-2.186, 3.921, -11.082], [-5.266, 2.378, -11.091], [-5.975, -3.467, -8.692], [-3.983, -0.019, -8.603], [-2.007, 3.52, -8.611], [-1.968, 1.154, -7.807], [-5.998, 1.179, -7.793], [-4.004, -2.32, -7.76], [-2.007, 1.158, -5.325], [-4.013, -2.317, -5.325], [0.0, 4.634, -5.325], [0.0, 2.317, -4.506], [-2.007, 5.793, -4.506], [-4.013, 2.317, -4.506], [0.0, 2.317, -2.048], [-2.007, -1.158, -2.048], [-4.013, 2.317, -2.048], [-4.013, 0.0, -1.229], [0.0, 6.951, -1.229], [-2.007, 3.476, -1.229], [-4.013, 0.0, 1.229], [0.0, 0.0, 1.229], [-2.007, 3.476, 1.229], [-2.007, 1.158, 2.048], [-4.013, 4.634, 2.048], [0.0, 4.634, 2.048], [-2.007, 1.158, 4.506], [-4.013, -2.317, 4.506], [0.0, 4.634, 4.506], [0.0, 2.317, 5.325], [-2.007, 5.793, 5.325], [-4.013, 2.317, 5.325], [-2.011, -1.152, 7.759], [-4.046, 2.325, 7.798], [-0.018, 2.297, 7.799], [-2.036, 3.5, 8.604], [-4.008, -0.036, 8.606], [-0.034, -0.015, 8.695], [-5.382, 2.243, 11.101], [-0.784, 1.169, 11.093], [-3.851, -0.391, 11.079], [-2.276, 3.817, 11.077], [-3.079, 1.714, 12.75], [-0.063, 3.445, 12.715], [-4.535, -2.619, 12.73], [-1.615, -0.909, 12.737], [-5.33, 2.148, 13.525], [-0.818, 1.276, 13.523], [-3.829, -0.457, 13.563], [-2.32, 3.881, 13.563], [-4.587, 0.846, 14.411], [-1.561, 2.579, 14.411], [-0.063, -0.025, 14.393], [-3.074, -1.763, 14.434], [-3.831, 3.01, 15.36], [-5.339, -1.331, 15.346], [-0.809, 4.756, 15.344], [-2.31, 0.418, 15.356], [-4.579, 0.845, 16.218], [-1.565, 2.582, 16.221], [-0.062, -0.024, 16.216], [-3.072, -1.761, 16.226], [-5.336, 2.149, 17.106], [-2.315, 3.885, 17.105], [-0.81, 1.279, 17.109], [-3.828, -0.457, 17.104], [-1.577, -0.895, 17.997], [-4.565, -2.628, 17.996], [-3.077, 1.713, 17.993], [-0.06, 3.453, 18.002], [-5.329, 2.155, 18.879], [-2.316, 3.881, 18.881], [-0.814, 1.278, 18.88], [-3.826, -0.456, 18.882], [-0.062, -0.021, 19.776], [-3.07, -1.763, 19.774], [-1.566, 2.578, 19.777], [-4.58, 0.851, 19.775], [-2.332, 0.409, 20.66], [-5.319, -1.323, 20.658], [-3.82, 3.019, 20.663], [-0.816, 4.756, 20.654], [-0.067, -0.023, 21.548], [-3.068, -1.762, 21.553], [-1.561, 2.583, 21.551], [-4.581, 0.847, 21.552], [-0.815, 1.281, 22.441], [-3.825, -0.459, 22.431], [-2.318, 3.887, 22.44], [-5.332, 2.15, 22.436]]}}, {"contact_face": "(0001)", "contact_strains_percent": [-1.2, -1.2], "area_angstrom2": 97.6, "formula": "B96Ge108Nb60", "electron_barrier_eV": 0.63, "hole_barrier_eV": 0.02, "interface_energy_J_per_m2": 1.25, "k_mesh": [4, 4, 1], "largest_force_eV_per_angstrom": 0.104, "relaxation_settled": true, "thickest_mixed_layer_angstrom": 0.0, "contact_atoms": 156, "contact_atoms_over_3.6_angstrom_from_the_semiconductors": 132, "structure_from_the_learned_potential": {"lattice_angstrom": [[-2.007, 10.427, 0.0], [-8.027, -6.951, 0.0], [4.766, -0.431, 39.774]], "species": ["B", "B", "B", "B", "B", "B", "B", "B", "B", "B", "B", "B", "B", "B", "B", "B", "B", "B", "B", "B", "B", "B", "B", "B", "Nb", "Nb", "Nb", "Nb", "Nb", "Nb", "Nb", "Nb", "Nb", "Nb", "Nb", "Nb", "Ge", "Ge", "Ge", "Ge", "Ge", "Ge", "Ge", "Ge", "Ge", "Ge", "Ge", "Ge", "Ge", "Ge", "Ge", "Ge", "Ge", "Ge", "Ge", "Ge", "Ge", "Ge", "Ge", "Ge", "Ge", "Ge", "Ge", "Ge", "Ge", "Ge", "Ge", "Ge", "Ge", "Ge", "Ge", "Ge", "Ge", "Ge", "Ge", "Ge", "Ge", "Ge", "Ge", "Ge", "Ge", "Ge", "Ge", "Ge", "Ge", "Ge", "Ge", "Ge", "Ge", "Ge", "Ge", "Ge", "Ge", "Ge", "Ge", "Ge", "Ge", "Ge", "Ge", "Ge", "Ge", "Ge", "Ge", "Ge", "Ge", "Ge", "Ge", "Ge", "Ge", "Ge", "Ge", "Ge", "Ge", "Ge", "Ge", "Ge", "Ge", "Ge", "Ge", "Ge", "Ge", "Ge", "Ge", "Ge", "Ge", "Ge", "Ge", "Ge", "Ge", "Ge", "Ge", "Ge", "Ge", "Ge", "Ge", "Ge", "Ge", "Ge", "Ge", "Ge", "Ge", "Ge", "Ge", "Ge", "Nb", "Nb", "Nb", "Nb", "Nb", "Nb", "Nb", "Nb", "Nb", "Nb", "Nb", "Nb", "B", "B", "B", "B", "B", "B", "B", "B", "B", "B", "B", "B", "B", "B", "B", "B", "B", "B", "B", "B", "B", "B", "B", "B", "Nb", "Nb", "Nb", "Nb", "Nb", "Nb", "Nb", "Nb", "Nb", "Nb", "Nb", "Nb", "B", "B", "B", "B", "B", "B", "B", "B", "B", "B", "B", "B", "B", "B", "B", "B", "B", "B", "B", "B", "B", "B", "B", "B", "Nb", "Nb", "Nb", "Nb", "Nb", "Nb", "Nb", "Nb", "Nb", "Nb", "Nb", "Nb", "B", "B", "B", "B", "B", "B", "B", "B", "B", "B", "B", "B", "B", "B", "B", "B", "B", "B", "B", "B", "B", "B", "B", "B", "Nb", "Nb", "Nb", "Nb", "Nb", "Nb", "Nb", "Nb", "Nb", "Nb", "Nb", "Nb"], "cartesian_positions_angstrom": [[-3.988, -2.314, -14.857], [-2.98, 8.701, -14.82], [-6.992, 5.209, -14.82], [-6.004, 0.002, -14.82], [-2.648, -1.142, -14.824], [-8.001, 2.32, -14.807], [-2.985, 0.597, -14.794], [-5.649, 6.365, -14.823], [-5.674, -1.741, -14.823], [-4.656, 1.168, -14.787], [-4.981, 2.901, -14.777], [-3.973, 5.789, -14.792], [-6.653, 3.474, -14.789], [-9.674, 2.909, -14.788], [-8.005, -5.783, -14.776], [-7.011, -2.903, -14.791], [-6.67, -4.636, -14.784], [-2.643, 6.95, -14.785], [-7.675, 0.575, -14.786], [-1.65, 1.753, -14.747], [-9.007, -0.584, -14.775], [-1.98, 3.479, -14.733], [-3.64, 4.055, -14.745], [-8.679, -2.324, -14.743], [-4.337, -0.596, -13.29], [-4.331, 7.557, -13.29], [-5.299, -3.477, -13.289], [-6.342, 1.726, -13.23], [-1.32, -0.008, -13.213], [-8.309, 4.05, -13.227], [-9.344, 1.184, -13.226], [-5.329, 4.652, -13.211], [-7.313, -1.16, -13.208], [-3.334, 2.309, -13.125], [-8.318, -4.066, -13.12], [-2.312, 5.241, -13.121], [-3.989, -2.31, -11.151], [-3.175, 0.374, -11.086], [-5.154, 2.876, -11.093], [-6.733, -2.982, -11.083], [-4.068, 6.07, -11.084], [-7.88, -5.94, -11.088], [-8.908, -0.39, -11.086], [-5.997, -0.078, -11.078], [-3.076, 8.754, -11.077], [-6.902, 5.262, -11.073], [-1.997, 3.5, -11.06], [-7.994, 2.324, -11.056], [-5.975, 3.412, -8.733], [-3.884, 0.078, -8.661], [-4.007, -2.314, -7.95], [-7.987, -6.872, -8.718], [-4.004, 6.799, -8.649], [-6.143, -3.405, -8.651], [-8.106, -0.011, -8.702], [-2.004, 3.476, -8.59], [-2.046, 8.132, -7.823], [-6.012, 1.118, -7.825], [-7.986, 4.661, -7.82], [-1.923, 1.191, -7.743], [-4.028, 4.542, -7.742], [-8.092, -2.268, -7.741], [-8.027, -2.317, -5.325], [-2.007, 8.11, -5.325], [-6.02, 1.158, -5.325], [-8.027, 4.634, -5.325], [-2.007, 1.158, -5.325], [-4.013, 4.634, -5.325], [-4.013, -2.317, -5.325], [-6.02, -1.158, -4.506], [-8.027, 2.317, -4.506], [-4.013, 2.317, -4.506], [-6.02, 5.793, -4.506], [-8.027, -4.634, -4.506], [-2.007, 5.793, -4.506], [-2.007, -1.158, -4.506], [-6.02, -1.158, -2.048], [-8.027, 2.317, -2.048], [-4.013, 2.317, -2.048], [-6.02, 5.793, -2.048], [-8.027, -4.634, -2.048], [-2.007, 5.793, -2.048], [-2.007, -1.158, -2.048], [-4.013, 0.0, -1.229], [-6.02, 3.476, -1.229], [-2.007, 3.476, -1.229], [-4.013, 6.951, -1.229], [-6.02, -3.476, -1.229], [-8.027, 0.0, -1.229], [-2.007, 10.427, -1.229], [-4.013, 0.0, 1.229], [-6.02, 3.476, 1.229], [-2.007, 3.476, 1.229], [-4.013, 6.951, 1.229], [-6.02, -3.476, 1.229], [-8.027, 0.0, 1.229], [0.0, 0.0, 1.229], [-2.007, 1.158, 2.048], [-4.013, 4.634, 2.048], [-8.027, -2.317, 2.048], [-2.007, 8.11, 2.048], [-4.013, -2.317, 2.048], [-6.02, 1.158, 2.048], [-8.027, 4.634, 2.048], [-2.007, 1.158, 4.506], [-4.013, 4.634, 4.506], [-8.027, -2.317, 4.506], [-2.007, 8.11, 4.506], [-4.013, -2.317, 4.506], [-6.02, 1.158, 4.506], [-8.027, 4.634, 4.506], [-8.027, -4.634, 5.325], [-2.007, 5.793, 5.325], [-6.02, -1.158, 5.325], [-8.027, 2.317, 5.325], [-2.007, -1.158, 5.325], [-4.013, 2.317, 5.325], [-6.02, 5.793, 5.325], [-5.988, 5.781, 7.732], [-2.005, -1.155, 7.742], [-1.996, 5.876, 7.753], [-6.079, -1.183, 7.786], [-3.976, 2.278, 7.837], [-8.013, 2.308, 7.858], [-4.032, 6.98, 8.566], [-8.047, -4.618, 7.938], [-4.036, -0.113, 8.634], [-5.934, 3.507, 8.647], [-5.94, -3.519, 8.647], [-2.044, 3.613, 8.666], [-2.048, 10.41, 8.76], [-8.074, -0.012, 8.858], [-4.011, 7.208, 11.031], [-7.315, -1.449, 11.063], [-8.23, 3.73, 11.079], [-4.388, -0.752, 11.052], [-3.204, 1.811, 11.099], [-5.46, 4.082, 11.051], [-5.392, -4.006, 11.061], [-6.234, 1.26, 11.096], [-1.081, -0.404, 11.08], [-2.16, 4.457, 11.073], [-9.255, 0.745, 11.091], [-8.228, -4.5, 11.101], [-5.583, 5.941, 13.103], [-2.563, -1.567, 13.122], [-2.55, 6.494, 13.162], [-5.588, -2.153, 13.157], [-1.548, 1.307, 13.242], [-8.578, -2.756, 13.228], [-3.58, 3.595, 13.19], [-9.556, 2.49, 13.22], [-6.602, -5.054, 13.261], [-6.594, 3.023, 13.241], [-7.596, 0.16, 13.247], [-4.57, 0.747, 13.266], [-3.899, -2.746, 14.729], [-4.243, 7.101, 14.733], [-2.909, 8.251, 14.745], [-3.913, 5.365, 14.742], [-5.229, -3.893, 14.765], [-6.906, 4.795, 14.77], [-1.903, 3.048, 14.787], [-2.896, 0.142, 14.781], [-6.906, -3.315, 14.789], [-1.23, -0.44, 14.783], [-4.234, -1.019, 14.772], [-2.242, 4.78, 14.779], [-8.927, -1.014, 14.785], [-5.245, 4.216, 14.771], [-7.92, -6.225, 14.807], [-5.91, -0.436, 14.788], [-9.269, 0.726, 14.793], [-7.246, -1.588, 14.795], [-8.255, -4.479, 14.818], [-4.911, 2.475, 14.802], [-3.232, 1.889, 14.809], [-7.924, 1.886, 14.814], [-8.25, 3.63, 14.819], [-6.249, 1.308, 14.823], [-9.596, 2.463, 16.479], [-8.588, -2.743, 16.478], [-1.564, 1.305, 16.483], [-2.566, -1.596, 16.456], [-5.571, 5.951, 16.452], [-2.576, 6.521, 16.458], [-3.573, 3.634, 16.47], [-4.569, 0.725, 16.481], [-5.567, -2.168, 16.466], [-6.573, -5.056, 16.48], [-6.577, 3.053, 16.483], [-7.587, 0.146, 16.483], [-7.919, 1.888, 18.182], [-6.912, -3.323, 18.178], [-7.917, -6.222, 18.181], [-2.905, 8.257, 18.178], [-3.906, 5.367, 18.176], [-8.925, -1.008, 18.181], [-1.899, 3.048, 18.18], [-2.9, 0.146, 18.18], [-3.901, -2.747, 18.174], [-6.911, 4.789, 18.178], [-4.906, 2.469, 18.181], [-5.91, -0.431, 18.18], [-9.26, 0.728, 18.181], [-8.252, -4.482, 18.18], [-1.231, -0.432, 18.179], [-4.24, 7.102, 18.174], [-5.241, 4.211, 18.177], [-2.235, 4.788, 18.178], [-3.236, 1.889, 18.18], [-4.236, -1.011, 18.177], [-5.238, -3.902, 18.175], [-8.252, 3.628, 18.18], [-6.245, 1.309, 18.182], [-7.248, -1.588, 18.18], [-9.591, 2.469, 19.881], [-8.584, -2.745, 19.88], [-1.562, 1.31, 19.879], [-2.568, -1.589, 19.884], [-5.576, 5.946, 19.882], [-2.569, 6.523, 19.885], [-3.57, 3.629, 19.881], [-4.571, 0.73, 19.88], [-5.573, -2.168, 19.879], [-6.576, -5.059, 19.878], [-6.578, 3.052, 19.879], [-7.582, 0.15, 19.881], [-7.915, 1.892, 21.582], [-6.91, -3.326, 21.588], [-7.916, -6.217, 21.584], [-2.904, 8.261, 21.584], [-3.908, 5.363, 21.586], [-8.919, -1.011, 21.583], [-1.896, 3.046, 21.585], [-2.902, 0.15, 21.585], [-3.907, -2.748, 21.59], [-6.915, 4.789, 21.588], [-4.908, 2.469, 21.584], [-5.908, -0.432, 21.585], [-9.255, 0.73, 21.583], [-8.249, -4.483, 21.586], [-1.231, -0.427, 21.585], [-4.244, 7.101, 21.588], [-5.244, 4.209, 21.588], [-2.231, 4.782, 21.585], [-3.235, 1.889, 21.584], [-4.24, -1.01, 21.588], [-5.242, -3.904, 21.592], [-8.251, 3.632, 21.585], [-6.243, 1.312, 21.584], [-7.244, -1.59, 21.586], [-9.59, 2.477, 23.275], [-8.574, -2.751, 23.292], [-1.561, 1.312, 23.289], [-2.577, -1.592, 23.293], [-5.584, 5.946, 23.307], [-2.572, 6.518, 23.275], [-3.57, 3.628, 23.289], [-4.571, 0.729, 23.289], [-5.571, -2.172, 23.308], [-6.573, -5.054, 23.307], [-6.577, 3.061, 23.292], [-7.574, 0.149, 23.275]]}, "structure_relaxed_in_r2scan": {"lattice_angstrom": [[-2.007, 10.427, 0.0], [-8.027, -6.951, 0.0], [4.82, -0.446, 39.724]], "species": ["B", "B", "B", "B", "B", "B", "B", "B", "B", "B", "B", "B", "B", "B", "B", "B", "B", "B", "B", "B", "B", "B", "B", "B", "Nb", "Nb", "Nb", "Nb", "Nb", "Nb", "Nb", "Nb", "Nb", "Nb", "Nb", "Nb", "Ge", "Ge", "Ge", "Ge", "Ge", "Ge", "Ge", "Ge", "Ge", "Ge", "Ge", "Ge", "Ge", "Ge", "Ge", "Ge", "Ge", "Ge", "Ge", "Ge", "Ge", "Ge", "Ge", "Ge", "Ge", "Ge", "Ge", "Ge", "Ge", "Ge", "Ge", "Ge", "Ge", "Ge", "Ge", "Ge", "Ge", "Ge", "Ge", "Ge", "Ge", "Ge", "Ge", "Ge", "Ge", "Ge", "Ge", "Ge", "Ge", "Ge", "Ge", "Ge", "Ge", "Ge", "Ge", "Ge", "Ge", "Ge", "Ge", "Ge", "Ge", "Ge", "Ge", "Ge", "Ge", "Ge", "Ge", "Ge", "Ge", "Ge", "Ge", "Ge", "Ge", "Ge", "Ge", "Ge", "Ge", "Ge", "Ge", "Ge", "Ge", "Ge", "Ge", "Ge", "Ge", "Ge", "Ge", "Ge", "Ge", "Ge", "Ge", "Ge", "Ge", "Ge", "Ge", "Ge", "Ge", "Ge", "Ge", "Ge", "Ge", "Ge", "Ge", "Ge", "Ge", "Ge", "Ge", "Ge", "Nb", "Nb", "Nb", "Nb", "Nb", "Nb", "Nb", "Nb", "Nb", "Nb", "Nb", "Nb", "B", "B", "B", "B", "B", "B", "B", "B", "B", "B", "B", "B", "B", "B", "B", "B", "B", "B", "B", "B", "B", "B", "B", "B", "Nb", "Nb", "Nb", "Nb", "Nb", "Nb", "Nb", "Nb", "Nb", "Nb", "Nb", "Nb", "B", "B", "B", "B", "B", "B", "B", "B", "B", "B", "B", "B", "B", "B", "B", "B", "B", "B", "B", "B", "B", "B", "B", "B", "Nb", "Nb", "Nb", "Nb", "Nb", "Nb", "Nb", "Nb", "Nb", "Nb", "Nb", "Nb", "B", "B", "B", "B", "B", "B", "B", "B", "B", "B", "B", "B", "B", "B", "B", "B", "B", "B", "B", "B", "B", "B", "B", "B", "Nb", "Nb", "Nb", "Nb", "Nb", "Nb", "Nb", "Nb", "Nb", "Nb", "Nb", "Nb"], "cartesian_positions_angstrom": [[-3.996, -2.312, -14.885], [-2.988, 8.699, -14.845], [-7.004, 5.212, -14.844], [-6.01, 0.006, -14.846], [-2.656, -1.142, -14.858], [-8.009, 2.321, -14.822], [-2.994, 0.6, -14.83], [-5.664, 6.367, -14.855], [-5.682, -1.733, -14.856], [-4.667, 1.175, -14.822], [-4.992, 2.903, -14.803], [-3.982, 5.792, -14.825], [-6.668, 3.478, -14.813], [-9.684, 2.909, -14.812], [-8.014, -5.782, -14.803], [-7.019, -2.9, -14.828], [-6.683, -4.634, -14.817], [-2.65, 6.951, -14.82], [-7.682, 0.581, -14.814], [-1.66, 1.756, -14.784], [-9.015, -0.581, -14.803], [-1.99, 3.481, -14.768], [-3.652, 4.057, -14.783], [-8.689, -2.32, -14.783], [-4.336, -0.584, -13.31], [-4.339, 7.55, -13.307], [-5.323, -3.468, -13.307], [-6.345, 1.723, -13.217], [-1.339, 0.001, -13.224], [-8.33, 4.058, -13.219], [-9.357, 1.175, -13.22], [-5.334, 4.654, -13.22], [-7.328, -1.164, -13.221], [-3.342, 2.314, -13.131], [-8.33, -4.057, -13.128], [-2.324, 5.24, -13.128], [-3.996, -2.305, -11.145], [-3.184, 0.401, -11.094], [-5.216, 2.931, -11.092], [-6.748, -2.972, -11.091], [-4.067, 6.058, -11.093], [-7.923, -6.002, -11.091], [-8.872, -0.387, -11.091], [-5.968, -0.176, -11.05], [-3.167, 8.749, -11.049], [-6.871, 5.332, -11.047], [-1.99, 3.479, -11.066], [-8.006, 2.326, -11.021], [-5.99, 3.423, -8.694], [-3.943, 0.059, -8.675], [-4.01, -2.319, -7.915], [-7.997, -6.9, -8.691], [-3.999, 6.857, -8.67], [-6.103, -3.444, -8.67], [-8.085, -0.005, -8.685], [-2.005, 3.476, -8.592], [-2.03, 8.123, -7.806], [-6.018, 1.126, -7.806], [-7.998, 4.647, -7.805], [-1.963, 1.172, -7.758], [-4.022, 4.586, -7.757], [-8.057, -2.291, -7.756], [-8.027, -2.317, -5.325], [-2.007, 8.11, -5.325], [-6.02, 1.158, -5.325], [-8.027, 4.634, -5.325], [-2.007, 1.158, -5.325], [-4.013, 4.634, -5.325], [-4.013, -2.317, -5.325], [-6.02, -1.158, -4.506], [-8.027, 2.317, -4.506], [-4.013, 2.317, -4.506], [-6.02, 5.793, -4.506], [-8.027, -4.634, -4.506], [-2.007, 5.793, -4.506], [-2.007, -1.158, -4.506], [-6.02, -1.158, -2.048], [-8.027, 2.317, -2.048], [-4.013, 2.317, -2.048], [-6.02, 5.793, -2.048], [-8.027, -4.634, -2.048], [-2.007, 5.793, -2.048], [-2.007, -1.158, -2.048], [-4.013, 0.0, -1.229], [-6.02, 3.476, -1.229], [-2.007, 3.476, -1.229], [-4.013, 6.951, -1.229], [-6.02, -3.476, -1.229], [-8.027, 0.0, -1.229], [-2.007, 10.427, -1.229], [-4.013, 0.0, 1.229], [-6.02, 3.476, 1.229], [-2.007, 3.476, 1.229], [-4.013, 6.951, 1.229], [-6.02, -3.476, 1.229], [-8.027, 0.0, 1.229], [0.0, 0.0, 1.229], [-2.007, 1.158, 2.048], [-4.013, 4.634, 2.048], [-8.027, -2.317, 2.048], [-2.007, 8.11, 2.048], [-4.013, -2.317, 2.048], [-6.02, 1.158, 2.048], [-8.027, 4.634, 2.048], [-2.007, 1.158, 4.506], [-4.013, 4.634, 4.506], [-8.027, -2.317, 4.506], [-2.007, 8.11, 4.506], [-4.013, -2.317, 4.506], [-6.02, 1.158, 4.506], [-8.027, 4.634, 4.506], [-8.027, -4.634, 5.325], [-2.007, 5.793, 5.325], [-6.02, -1.158, 5.325], [-8.027, 2.317, 5.325], [-2.007, -1.158, 5.325], [-4.013, 2.317, 5.325], [-6.02, 5.793, 5.325], [-6.004, 5.791, 7.742], [-2.052, -1.157, 7.748], [-2.028, 5.824, 7.757], [-6.11, -1.186, 7.804], [-4.0, 2.287, 7.83], [-8.056, 2.347, 7.85], [-4.03, 6.975, 8.59], [-8.068, -4.627, 7.871], [-4.08, -0.097, 8.644], [-5.964, 3.518, 8.668], [-5.984, -3.54, 8.651], [-2.034, 3.559, 8.706], [-2.117, 10.413, 8.715], [-8.112, 0.022, 8.755], [-4.106, 7.023, 11.08], [-7.399, -1.518, 11.093], [-8.117, 3.713, 11.096], [-4.223, -0.782, 11.088], [-3.137, 1.776, 11.091], [-5.331, 3.959, 11.084], [-5.437, -3.862, 11.093], [-6.196, 1.239, 11.112], [-0.988, -0.3, 11.113], [-2.11, 4.524, 11.103], [-9.058, 0.76, 11.112], [-8.189, -4.489, 11.13], [-5.543, 5.918, 13.128], [-2.504, -1.584, 13.141], [-2.505, 6.501, 13.18], [-5.549, -2.159, 13.194], [-1.495, 1.296, 13.29], [-8.549, -2.769, 13.299], [-3.524, 3.584, 13.216], [-9.512, 2.472, 13.249], [-6.531, -5.066, 13.296], [-6.525, 3.021, 13.295], [-7.539, 0.146, 13.296], [-4.526, 0.716, 13.299], [-3.85, -2.758, 14.78], [-4.194, 7.087, 14.783], [-2.86, 8.24, 14.804], [-3.865, 5.358, 14.794], [-5.179, -3.905, 14.821], [-6.854, 4.785, 14.837], [-1.86, 3.036, 14.856], [-2.847, 0.123, 14.838], [-6.857, -3.327, 14.851], [-1.177, -0.454, 14.836], [-4.181, -1.031, 14.825], [-2.199, 4.775, 14.839], [-8.885, -1.02, 14.848], [-5.191, 4.202, 14.832], [-7.865, -6.238, 14.861], [-5.859, -0.45, 14.856], [-9.216, 0.716, 14.849], [-7.199, -1.598, 14.859], [-8.2, -4.494, 14.876], [-4.856, 2.46, 14.86], [-3.185, 1.871, 14.863], [-7.873, 1.878, 14.872], [-8.193, 3.618, 14.868], [-6.194, 1.294, 14.881], [-9.544, 2.454, 16.546], [-8.543, -2.758, 16.549], [-1.515, 1.293, 16.551], [-2.517, -1.606, 16.536], [-5.528, 5.936, 16.534], [-2.53, 6.51, 16.528], [-3.526, 3.616, 16.543], [-4.522, 0.713, 16.558], [-5.521, -2.179, 16.55], [-6.528, -5.069, 16.554], [-6.532, 3.041, 16.558], [-7.538, 0.138, 16.556], [-7.872, 1.877, 18.199], [-6.868, -3.337, 18.2], [-7.871, -6.233, 18.199], [-2.856, 8.248, 18.193], [-3.858, 5.353, 18.195], [-8.878, -1.02, 18.197], [-1.852, 3.035, 18.2], [-2.854, 0.137, 18.199], [-3.856, -2.759, 18.196], [-6.867, 4.774, 18.2], [-4.861, 2.456, 18.201], [-5.865, -0.441, 18.2], [-9.211, 0.717, 18.195], [-8.205, -4.496, 18.2], [-1.183, -0.442, 18.195], [-4.192, 7.09, 18.19], [-5.195, 4.196, 18.195], [-2.186, 4.773, 18.195], [-3.188, 1.876, 18.199], [-4.19, -1.022, 18.195], [-5.193, -3.916, 18.195], [-8.205, 3.615, 18.198], [-6.198, 1.297, 18.2], [-7.202, -1.6, 18.198], [-9.543, 2.456, 19.87], [-8.538, -2.759, 19.871], [-1.517, 1.297, 19.871], [-2.522, -1.598, 19.872], [-5.53, 5.931, 19.87], [-2.52, 6.509, 19.867], [-3.523, 3.614, 19.867], [-4.525, 0.717, 19.875], [-5.528, -2.18, 19.872], [-6.532, -5.074, 19.876], [-6.533, 3.036, 19.875], [-7.535, 0.138, 19.873], [-7.872, 1.878, 21.543], [-6.868, -3.337, 21.549], [-7.872, -6.231, 21.545], [-2.858, 8.248, 21.538], [-3.862, 5.351, 21.542], [-8.876, -1.021, 21.542], [-1.853, 3.035, 21.546], [-2.856, 0.138, 21.546], [-3.861, -2.759, 21.545], [-6.869, 4.776, 21.549], [-4.861, 2.456, 21.546], [-5.864, -0.443, 21.546], [-9.209, 0.717, 21.542], [-8.205, -4.495, 21.549], [-1.184, -0.44, 21.544], [-4.196, 7.089, 21.545], [-5.197, 4.195, 21.549], [-2.188, 4.771, 21.546], [-3.19, 1.876, 21.548], [-4.194, -1.021, 21.549], [-5.196, -3.915, 21.551], [-8.206, 3.617, 21.548], [-6.198, 1.297, 21.545], [-7.2, -1.602, 21.546], [-9.549, 2.46, 23.177], [-8.536, -2.761, 23.195], [-1.518, 1.297, 23.197], [-2.528, -1.605, 23.194], [-5.536, 5.931, 23.209], [-2.527, 6.508, 23.18], [-3.526, 3.612, 23.198], [-4.528, 0.719, 23.199], [-5.528, -2.183, 23.214], [-6.532, -5.069, 23.209], [-6.534, 3.042, 23.197], [-7.533, 0.138, 23.181]]}}, {"contact_face": "(0001)", "contact_strains_percent": [-2.2, -2.2], "area_angstrom2": 55.8, "formula": "B56Ge62Nb35", "electron_barrier_eV": 0.7, "hole_barrier_eV": -0.05, "interface_energy_J_per_m2": 1.33, "k_mesh": [4, 4, 1], "largest_force_eV_per_angstrom": 0.102, "relaxation_settled": true, "thickest_mixed_layer_angstrom": 0.0, "contact_atoms": 91, "contact_atoms_over_3.6_angstrom_from_the_semiconductors": 77, "structure_from_the_learned_potential": {"lattice_angstrom": [[8.027, 0.0, 0.0], [-4.013, 6.951, 0.0], [2.014, -1.154, 39.913]], "species": ["B", "B", "B", "B", "B", "B", "B", "B", "B", "B", "B", "B", "B", "B", "Nb", "Nb", "Nb", "Nb", "Nb", "Nb", "Nb", "Ge", "Ge", "Ge", "Ge", "Ge", "Ge", "Ge", "Ge", "Ge", "Ge", "Ge", "Ge", "Ge", "Ge", "Ge", "Ge", "Ge", "Ge", "Ge", "Ge", "Ge", "Ge", "Ge", "Ge", "Ge", "Ge", "Ge", "Ge", "Ge", "Ge", "Ge", "Ge", "Ge", "Ge", "Ge", "Ge", "Ge", "Ge", "Ge", "Ge", "Ge", "Ge", "Ge", "Ge", "Ge", "Ge", "Ge", "Ge", "Ge", "Ge", "Ge", "Ge", "Ge", "Ge", "Ge", "Ge", "Ge", "Ge", "Ge", "Ge", "Ge", "Ge", "Nb", "Nb", "Nb", "Nb", "Nb", "Nb", "Nb", "B", "B", "B", "B", "B", "B", "B", "B", "B", "B", "B", "B", "B", "B", "Nb", "Nb", "Nb", "Nb", "Nb", "Nb", "Nb", "B", "B", "B", "B", "B", "B", "B", "B", "B", "B", "B", "B", "B", "B", "Nb", "Nb", "Nb", "Nb", "Nb", "Nb", "Nb", "B", "B", "B", "B", "B", "B", "B", "B", "B", "B", "B", "B", "B", "B", "Nb", "Nb", "Nb", "Nb", "Nb", "Nb", "Nb"], "cartesian_positions_angstrom": [[6.017, 1.162, -14.841], [0.859, 2.16, -14.813], [1.434, 5.13, -14.813], [3.718, 3.147, -14.812], [3.142, 0.162, -14.799], [4.307, 6.123, -14.799], [4.286, 1.489, -14.814], [2.586, 6.45, -14.814], [-1.438, 4.152, -14.799], [-0.861, 2.497, -14.814], [-0.298, 5.465, -14.794], [1.434, 0.492, -14.794], [4.875, 4.478, -14.793], [2.004, 3.478, -14.794], [-0.298, 0.844, -13.254], [0.875, 6.791, -13.254], [5.438, 2.802, -13.251], [2.564, 1.822, -13.198], [0.292, 3.824, -13.2], [3.16, 4.792, -13.197], [-2.007, 5.796, -13.121], [6.023, 1.166, -11.102], [-1.541, 3.978, -11.066], [3.355, 0.169, -11.067], [4.198, 6.307, -11.067], [0.764, 2.277, -11.029], [3.658, 3.016, -11.028], [1.575, 5.155, -11.027], [2.018, 3.477, -8.848], [6.02, 1.163, -7.972], [-1.916, 3.573, -8.609], [-0.121, 6.978, -8.61], [-3.974, 6.834, -8.606], [0.08, 4.665, -7.761], [1.947, 1.208, -7.76], [4.01, 4.56, -7.758], [2.007, 1.158, -5.325], [0.0, 4.634, -5.325], [6.02, 1.158, -5.325], [4.013, 4.634, -5.325], [4.013, 2.317, -4.506], [2.007, 5.793, -4.506], [0.0, 2.317, -4.506], [-2.007, 5.793, -4.506], [4.013, 2.317, -2.048], [2.007, 5.793, -2.048], [0.0, 2.317, -2.048], [-2.007, 5.793, -2.048], [-2.007, 3.476, -1.229], [-4.013, 6.951, -1.229], [2.007, 3.476, -1.229], [0.0, 6.951, -1.229], [6.02, 3.476, 1.229], [4.013, 6.951, 1.229], [2.007, 3.476, 1.229], [0.0, 6.951, 1.229], [0.0, 4.634, 2.048], [2.007, 1.158, 2.048], [4.013, 4.634, 2.048], [6.02, 1.158, 2.048], [0.0, 4.634, 4.506], [2.007, 1.158, 4.506], [4.013, 4.634, 4.506], [6.02, 1.158, 4.506], [2.007, 5.793, 5.325], [4.013, 2.317, 5.325], [-2.007, 5.793, 5.325], [0.0, 2.317, 5.325], [-2.081, 5.761, 7.76], [2.012, 5.871, 7.76], [0.061, 2.268, 7.76], [-1.888, 3.445, 8.601], [-0.089, 6.862, 8.604], [1.965, 3.595, 8.604], [4.009, 2.319, 7.955], [4.008, 6.949, 8.844], [6.371, 0.469, 11.026], [1.237, 1.217, 11.025], [4.447, 5.287, 11.025], [-0.467, 6.466, 11.057], [-1.346, 3.313, 11.054], [1.823, 4.135, 11.057], [4.016, 2.322, 11.091], [0.003, 4.641, 13.106], [-0.556, 1.665, 13.189], [2.862, 5.647, 13.188], [-2.295, 6.615, 13.188], [4.598, 0.684, 13.241], [2.305, 2.642, 13.242], [5.146, 3.648, 13.239], [0.002, 0.007, 14.789], [0.572, 2.994, 14.787], [1.144, 5.959, 14.787], [-1.71, 4.971, 14.786], [5.746, 1.998, 14.807], [3.434, 3.987, 14.807], [2.867, 0.989, 14.807], [-1.136, 3.325, 14.792], [1.712, 4.314, 14.792], [-0.569, 6.285, 14.792], [6.314, 0.339, 14.807], [1.147, 1.326, 14.807], [4.586, 5.308, 14.806], [4.016, 2.324, 14.833], [2.292, 2.658, 16.503], [5.168, 3.653, 16.503], [2.867, 5.637, 16.5], [4.592, 0.664, 16.503], [0.004, 4.642, 16.502], [-2.289, 6.624, 16.5], [-0.566, 1.665, 16.5], [1.15, 1.331, 18.229], [4.017, 2.325, 18.227], [1.723, 4.311, 18.228], [-0.57, 6.296, 18.228], [-1.142, 3.318, 18.228], [4.59, 5.304, 18.229], [6.311, 0.339, 18.229], [0.576, 2.987, 18.23], [3.443, 3.98, 18.228], [1.15, 5.965, 18.23], [2.87, 1.0, 18.228], [-1.716, 4.973, 18.23], [0.003, 0.008, 18.228], [5.737, 1.994, 18.228], [2.298, 2.657, 19.95], [5.165, 3.65, 19.951], [2.871, 5.636, 19.953], [4.591, 0.671, 19.95], [0.004, 4.643, 19.952], [-2.289, 6.629, 19.953], [-0.569, 1.664, 19.952], [1.151, 1.332, 21.678], [4.017, 2.325, 21.677], [1.724, 4.31, 21.676], [-0.569, 6.297, 21.676], [-1.143, 3.318, 21.676], [4.591, 5.304, 21.678], [6.31, 0.339, 21.678], [0.578, 2.987, 21.677], [3.444, 3.98, 21.677], [1.15, 5.966, 21.677], [2.87, 1.001, 21.677], [-1.716, 4.972, 21.678], [0.004, 0.008, 21.679], [5.737, 1.994, 21.677], [2.298, 2.66, 23.405], [5.168, 3.648, 23.405], [2.868, 5.632, 23.402], [4.589, 0.669, 23.405], [0.005, 4.643, 23.403], [-2.283, 6.627, 23.402], [-0.57, 1.669, 23.402]]}, "structure_relaxed_in_r2scan": {"lattice_angstrom": [[8.027, 0.0, 0.0], [-4.013, 6.951, 0.0], [2.005, -1.149, 39.919]], "species": ["B", "B", "B", "B", "B", "B", "B", "B", "B", "B", "B", "B", "B", "B", "Nb", "Nb", "Nb", "Nb", "Nb", "Nb", "Nb", "Ge", "Ge", "Ge", "Ge", "Ge", "Ge", "Ge", "Ge", "Ge", "Ge", "Ge", "Ge", "Ge", "Ge", "Ge", "Ge", "Ge", "Ge", "Ge", "Ge", "Ge", "Ge", "Ge", "Ge", "Ge", "Ge", "Ge", "Ge", "Ge", "Ge", "Ge", "Ge", "Ge", "Ge", "Ge", "Ge", "Ge", "Ge", "Ge", "Ge", "Ge", "Ge", "Ge", "Ge", "Ge", "Ge", "Ge", "Ge", "Ge", "Ge", "Ge", "Ge", "Ge", "Ge", "Ge", "Ge", "Ge", "Ge", "Ge", "Ge", "Ge", "Ge", "Nb", "Nb", "Nb", "Nb", "Nb", "Nb", "Nb", "B", "B", "B", "B", "B", "B", "B", "B", "B", "B", "B", "B", "B", "B", "Nb", "Nb", "Nb", "Nb", "Nb", "Nb", "Nb", "B", "B", "B", "B", "B", "B", "B", "B", "B", "B", "B", "B", "B", "B", "Nb", "Nb", "Nb", "Nb", "Nb", "Nb", "Nb", "B", "B", "B", "B", "B", "B", "B", "B", "B", "B", "B", "B", "B", "B", "Nb", "Nb", "Nb", "Nb", "Nb", "Nb", "Nb"], "cartesian_positions_angstrom": [[6.022, 1.158, -14.906], [0.866, 2.153, -14.873], [1.436, 5.128, -14.873], [3.726, 3.147, -14.873], [3.148, 0.159, -14.869], [4.31, 6.123, -14.863], [4.297, 1.495, -14.886], [2.592, 6.453, -14.884], [-1.434, 4.15, -14.863], [-0.85, 2.498, -14.891], [-0.29, 5.469, -14.868], [1.442, 0.495, -14.869], [4.882, 4.485, -14.865], [2.013, 3.481, -14.861], [-0.292, 0.835, -13.31], [0.871, 6.795, -13.307], [5.459, 2.816, -13.31], [2.581, 1.82, -13.243], [0.291, 3.819, -13.24], [3.161, 4.798, -13.24], [-2.006, 5.802, -13.151], [6.012, 1.168, -11.133], [-1.558, 3.943, -11.081], [3.402, 0.102, -11.077], [4.186, 6.337, -11.084], [0.777, 2.273, -11.049], [3.645, 2.986, -11.053], [1.582, 5.149, -11.05], [2.016, 3.473, -8.783], [6.033, 1.156, -7.917], [-1.943, 3.548, -8.617], [-0.08, 6.956, -8.607], [-3.967, 6.867, -8.628], [0.055, 4.643, -7.758], [1.982, 1.197, -7.768], [4.003, 4.588, -7.765], [2.007, 1.158, -5.325], [0.0, 4.634, -5.325], [6.02, 1.158, -5.325], [4.013, 4.634, -5.325], [4.013, 2.317, -4.506], [2.007, 5.793, -4.506], [0.0, 2.317, -4.506], [-2.007, 5.793, -4.506], [4.013, 2.317, -2.048], [2.007, 5.793, -2.048], [0.0, 2.317, -2.048], [-2.007, 5.793, -2.048], [-2.007, 3.476, -1.229], [-4.013, 6.951, -1.229], [2.007, 3.476, -1.229], [0.0, 6.951, -1.229], [6.02, 3.476, 1.229], [4.013, 6.951, 1.229], [2.007, 3.476, 1.229], [0.0, 6.951, 1.229], [0.0, 4.634, 2.048], [2.007, 1.158, 2.048], [4.013, 4.634, 2.048], [6.02, 1.158, 2.048], [0.0, 4.634, 4.506], [2.007, 1.158, 4.506], [4.013, 4.634, 4.506], [6.02, 1.158, 4.506], [2.007, 5.793, 5.325], [4.013, 2.317, 5.325], [-2.007, 5.793, 5.325], [0.0, 2.317, 5.325], [-2.059, 5.789, 7.757], [2.019, 5.844, 7.763], [0.028, 2.284, 7.766], [-1.923, 3.476, 8.604], [-0.061, 6.886, 8.613], [1.963, 3.566, 8.625], [4.003, 2.326, 7.916], [4.006, 6.959, 8.781], [6.394, 0.499, 11.046], [1.234, 1.216, 11.042], [4.444, 5.29, 11.044], [-0.446, 6.496, 11.076], [-1.387, 3.383, 11.071], [1.838, 4.102, 11.078], [4.026, 2.321, 11.125], [0.005, 4.638, 13.143], [-0.569, 1.669, 13.235], [2.865, 5.642, 13.232], [-2.292, 6.622, 13.231], [4.58, 0.674, 13.301], [2.304, 2.654, 13.302], [5.154, 3.645, 13.298], [-0.001, 0.008, 14.852], [0.571, 2.994, 14.86], [1.144, 5.956, 14.856], [-1.711, 4.972, 14.859], [5.742, 1.995, 14.877], [3.434, 3.988, 14.875], [2.863, 0.992, 14.882], [-1.136, 3.33, 14.86], [1.716, 4.317, 14.854], [-0.567, 6.291, 14.854], [6.314, 0.342, 14.864], [1.146, 1.336, 14.864], [4.59, 5.313, 14.864], [4.018, 2.332, 14.897], [2.292, 2.656, 16.592], [5.156, 3.661, 16.588], [2.867, 5.644, 16.594], [4.593, 0.672, 16.582], [0.002, 4.647, 16.586], [-2.29, 6.628, 16.587], [-0.57, 1.667, 16.58], [1.149, 1.336, 18.255], [4.016, 2.328, 18.258], [1.722, 4.315, 18.258], [-0.572, 6.3, 18.256], [-1.146, 3.321, 18.256], [4.59, 5.307, 18.259], [6.309, 0.344, 18.261], [0.574, 2.991, 18.257], [3.442, 3.984, 18.258], [1.148, 5.97, 18.259], [2.869, 1.006, 18.258], [-1.717, 4.977, 18.257], [0.003, 0.013, 18.259], [5.736, 1.998, 18.257], [2.296, 2.657, 19.952], [5.164, 3.657, 19.957], [2.868, 5.636, 19.946], [4.586, 0.677, 19.952], [0.002, 4.646, 19.952], [-2.291, 6.635, 19.951], [-0.568, 1.664, 19.951], [1.149, 1.335, 21.648], [4.015, 2.328, 21.646], [1.722, 4.315, 21.649], [-0.569, 6.301, 21.649], [-1.144, 3.322, 21.647], [4.589, 5.308, 21.648], [6.309, 0.343, 21.649], [0.576, 2.991, 21.65], [3.442, 3.985, 21.647], [1.15, 5.972, 21.65], [2.869, 1.004, 21.651], [-1.718, 4.977, 21.647], [0.002, 0.013, 21.647], [5.736, 1.997, 21.645], [2.294, 2.664, 23.322], [5.164, 3.648, 23.315], [2.874, 5.631, 23.321], [4.588, 0.674, 23.329], [0.003, 4.645, 23.322], [-2.288, 6.636, 23.317], [-0.575, 1.669, 23.327]]}}], "notes_on_the_results": {"notes": ["at hole barriers under 0.02 eV the Fermi level is inside r²SCAN's own valence band, whose holes may hold the barrier up", "the search could add or remove atoms at the chemical potentials given, as if from a reservoir, and the interface energy includes what that gained; had the two crystals been their only source, with pure elements left over, the same cells would give 2.37 J/m², or less if those elements reacted in turn"]}, "run_times": ["structure search with the learned potential PET-MAD, 3 runs (108 to 264 atoms): 558 to 2,015 s each on 16 vCPUs (AMD EPYC).", "r²SCAN relaxation in our DFT code, 2 runs (108 to 153 atoms): 66 to 231 s each on 16 vCPUs (Intel Xeon).", "r²SCAN single point in our DFT code (108 atoms): 260 s on 16 vCPUs (Intel Xeon).", "r²SCAN relaxation in our DFT code (264 atoms): 555 s on 60 vCPUs (AMD EPYC).", "r²SCAN single point in our DFT code (264 atoms): 664 s on 60 vCPUs (Intel Xeon).", "r²SCAN single point in our DFT code (153 atoms): 183 s on 16 vCPUs (AMD EPYC)."]}